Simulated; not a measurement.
{"formula": "AgAlSe2", "space_group": "P4_2/m", "property": "large polarons", "method": {"name": "r²SCAN+rVV10, by Fröhlich's model and Feynman's solution of it, from the band masses, the Born charges and the vibrations at Γ, with the response to a field in r²SCAN", "program": "dft", "known_error": "In our tests on six simple semiconductors and halides, the electrons' coupling lay within 20% of the value that follows from measurements in five (listed by Devreese, arXiv:cond-mat/0004497) and was half of it in CuCl (whose measured phonon we took from memory), and holes, edges of d or f bands and compounds of Pb, Bi or Po weren't tested."}, "notes": ["Spin–orbit coupling is left out. Where an edge is made of the levels of Se, other than s levels, it can change that carrier's mass severalfold, and the other values change with the mass.", "Masses are in electron masses, at the polar phonons' energy from each band edge, and α is the Fröhlich coupling. The model leaves out short-range forces, which can trap a carrier whatever its α.", "The remaining notes are on the crystal's structure and ground state.", "r²SCAN+rVV10 puts Cu's and Ag's filled d levels too high, so such a compound's gap is typically 0.6 to 1.1 eV too narrow, and can close."], "caution": "Some of these results are doubtful; see the notes after them.", "values": {"electron_frohlich_coupling": null, "electron_polaron_binding_meV": null, "electron_polaron_mass_m_e": null, "hole_frohlich_coupling": null, "hole_polaron_binding_meV": null, "hole_polaron_mass_m_e": null, "mean_longitudinal_polar_phonon_meV": null}, "structure": {"cell": {"a": 6.095, "c": 6.073}, "sites": [["Ag", "2c", 0, 0.5, 0], ["Al", "2e", 0, 0, 0.25], ["Se", "4j", 0.2521, 0.177, 0]], "relaxed_in": "r²SCAN+rVV10", "starting_structure": "a calculated one from the Open Quantum Materials Database"}, "ground_state": {"method": "r²SCAN+rVV10", "program": "dft", "energy_above_hull_meV_per_atom": 97, "magnetic_order": "none"}, "notes_on_the_results": {"notes": ["A polar vibration is so soft that the coupling depends on small errors in the forces. The lowest polar one lies at 41 cm⁻¹, and its kinetic energy is 83% Ag and 15% Se. Adding (2.5 meV)² to the square of each vibration's energy changes the coupling by more than our limit of 8%.", "ε∞ is 4.68 and ε₀ is 6.47, and 1/ε∞ − 1/ε₀, as a mean over directions, is 0.0552. The longitudinal polar modes that screen most lie between 6 and 48 meV. One mean stands for them only roughly. Of all this, only ε∞ counts as a value.", "Electrons, at Γ: the conductivity mass is 0.74, and α uses ⟨√m⟩² = 0.75. Summed over the polar modes, α is 1.34, and with a mean phonon of 21 meV the length √(ħ/2mω) is 15.6 Å. The polaron is bound by 28.4 meV, and its mass is 0.96. None of these numbers for the electrons counts as a value, since they rest on that soft vibration.", "Holes, at R: the conductivity mass is 0.65, and α uses ⟨√m⟩² = 0.71. Summed over the polar modes, α is 1.27, and with a mean phonon of 21 meV the length √(ħ/2mω) is 16.1 Å. The polaron is bound by 26.8 meV, and its mass is 0.87. With the band's anisotropy, the coupling is taken to add to the polaron's mass as α = 1.57 would in a round band. By direction and band, the masses run from about 0.36 to 1.2 or more, so one mass stands for them only roughly. None of these numbers for the holes counts as a value, since they rest on that soft vibration.", "The remaining notes are on the crystal's structure and ground state.", "The crystal lies 97 meV per atom above another structure of this formula, a measured one (COD 1509160) in space group I-42d."]}, "run_times": {"this_property": ["r²SCAN+rVV10 finite-difference Γ-point phonons with their ground state (8 atoms, 48 k-points): 22 s on 16 vCPUs (AMD EPYC).", "r²SCAN DFPT permittivity and Born charges with their ground state (8 atoms, 48 k-points, further k-points of its own for the field's response): 15 s on 16 vCPUs (AMD EPYC).", "r²SCAN+rVV10 single point with band energies (8 atoms, 48 k-points, bands at 49 k-points): 17 s on 4 vCPUs (AMD EPYC).", "r²SCAN+rVV10 single point with band energies (8 atoms, 48 k-points, bands at 91 k-points): 9 s on 16 vCPUs (AMD EPYC).", "Together these used 13 vCPU-minutes."]}}